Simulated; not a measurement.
{"fragment": "Ti(HN(CH3)2)(N(CH3)2)CpN", "formula": "TiC9H18N3", "abbreviations": {"Cp": "cyclopentadienyl, C5H5"}, "face": "TiN(100)", "about": "Part of a network of reactions for the thermal atomic layer deposition of TiN on itself. The slab was cut from the crystal at rev-vdW-DF2's lattice (a = 4.230 Å), and is 6.4 Å thick, with its lowest 50% of atoms held and N and Ti outermost. In rev-vdW-DF2 it had the lowest surface energy of 6 endings with the film's own formula, of 6 low-index faces that aren't polar, each in its smallest cell. In rev-vdW-DF2's tests of this slab with Cl, CO and an adatom, a finer k-mesh than the energies' moved an energy of adsorption by up to 0.03 eV (1.4%), a wider cell (where the site was the same) by 0.010 eV (0.5%), and more held layers by 0.12 eV (6.2%), where the percentages are of those energies' mean size. Its low work function can bring the program's warning of density in the vacuum, but 7.5 Å more vacuum moved the energies of NH₃, NH₂ and Br by under 0.001 eV (0.1% of their binding). Vibrations are taken on a rigid slab, so by the reduced mass the stretch of a bond to one of its N, other than H's, can be a quarter or more too low.", "method": "Plane-wave PAW DFT. rev-vdW-DF2 made the structures and vibrations, from starts that learned potentials proposed, and r²SCAN+rVV10, optB88-vdW and RPBE are single points on those structures. optB88-vdW is close kin to rev-vdW-DF2, so their agreement shows little, and RPBE has no dispersion, so it binds large fragments too weakly. A star marks what is adsorbed. Each fragment is alone in its cell on a clean face, where a film that grows is crowded and rough. Energies are electronic, with no zero-point energy unless they say so. The slab is Ti60N60, with its lowest 60 atoms held, in a cell of 1.34 nm² by 27.5 Å, with a dipole correction. Its k-mesh is 2×2 shifted for structures and 2×2 shifted for energies, which are extrapolated from a Gaussian smearing of 0.2 eV. Each energy had a search for lower electronic states. rev-vdW-DF2's also tested for a magnet, and the other methods have spin only where it found one. Free molecules and solids were relaxed in rev-vdW-DF2 too, in cells and meshes of their own, and each method has one cutoff for them and the slab. Atoms count as bonded within 1.22 times the sum of their covalent radii plus 0.1 Å, and hollows of different stacking aren't told apart. Wavenumbers are with the slab held still, so by the reduced mass the stretch of a bond to one of its atoms is too low, by up to about half where that atom is much the lighter.", "search": "The learned potential PET-MAD relaxed 112 starts, which were made by docking it at random sites. It then tried 96 changes to the lowest. Another learned potential relaxed 144 more starts. DFT relaxed 4 of the proposed structures.", "known_errors": ["Against 9 binding energies of H, O and small molecules on Ru, Rh and Ir, derived from measurements, the mean absolute error was 0.33 eV (29% of the mean size) in rev-vdW-DF2, 0.49 (43%) in r²SCAN+rVV10, 0.33 (29%) in optB88-vdW and 0.29 (25%) in RPBE. In rev-vdW-DF2, all of them were too strong. RPBE's error is mostly that of NH₃ and two alkanes, which it binds too weakly or not at all. In rev-vdW-DF2, 7 differences between them of over 0.2 eV (0.61 on average) were 25% off, and 100% had the right sign. So rev-vdW-DF2 missed our pass mark (0.2 eV and 25%, with differences under 50% off and 85% right in sign). Trends between faces are barely tested. No measured case had a halogen, a precursor or a large ligand, or was on Mo or a compound.", "In all 26 whole reactions that were checked against tabulated enthalpies (of metal halides, carbonyls and RuO₄), all four methods put the way from the gaseous precursor to the film too far uphill, by a mean 1.6 to 1.9 eV a molecule (47% to 57% of the mean size). Their spread doesn't show this error, and how it's shared among the steps is unknown.", "A random 75 early fragments were searched again, about three times as hard and from another seed. In rev-vdW-DF2 that found a state over 0.1 eV lower (3% of a mean formation energy) in 6 of them, by at most 0.8 eV. The larger ones among them had had about 50 to 65 starts on PET-MAD, where later ones have 112."], "first_starts_that_became_something_else_on_PET-MAD": {"Ti(N(CH3)2)CpN* + HN(CH3)2*": 4, "Ti(cyclo[CH(N)CHCHCHCH])(HN(CH3)2)(N(CH3)2)*": 2}, "formation_energy_eV": {"reaction": "Ti(solid) + 9 CH4(g) + 3 NH3(g) → Ti(HN(CH3)2)(N(CH3)2)CpN* + 13.5 H2(g)", "r²SCAN+rVV10": 7.23, "optB88-vdW": 5.97, "RPBE": 10.46, "signs": "agree"}, "in_rev-vdW-DF2": {"bonded": "Ti to 1 Ti; N to 1 Ti (×2)", "bonds_to_the_slab_Å": {"Ti1–Ti(s)": [3.34], "N16–Ti(s)": [2.46], "N31–Ti(s)": [1.9]}, "own_bonds_Å": {"Ti1–N6": 2.18, "C2–N6": 1.48, "N6–C8": 1.48, "Ti1–N16": 2.1, "C12–N16": 1.47, "N16–C17": 1.47, "Ti1–C21": 2.37, "Ti1–C23": 2.39, "C21–C23": 1.42, "Ti1–C25": 2.47, "C23–C25": 1.42, "Ti1–C27": 2.55, "C25–C27": 1.42, "Ti1–C29": 2.49, "C21–C29": 1.43, "C27–C29": 1.41, "Ti1–N31": 1.73}, "bader_charge_e": -0.56, "bader_charges_e": {"Ti1": 1.81, "C2": 0.3, "N6": -1.06, "C8": 0.26, "C12": 0.27, "N16": -1.13, "C17": 0.31, "C21": -0.16, "C23": -0.13, "C25": -0.14, "C27": -0.13, "C29": -0.13, "N31": -1.23}, "work_function_eV": {"clean": 3.18, "with_it": 2.81}, "d_band_centre_of_the_bonded_atoms_when_clean_eV": 0.79, "largest_move_of_a_slab_atom_Å": 0.42, "wavenumbers_cm-1": "39 51 54 68 85 92 100 111 124 148 161 182 204 212 221 230 235 246 249 258 282 304 333 355 405 417 454 462 487 602 603 754 776 784 832 832 847 872 874 880 893 1002 1004 1011 1019 1031 1034 1042 1049 1054 1092 1098 1101 1127 1191 1197 1231 1249 1348 1359 1362 1371 1385 1404 1410 1419 1425 1429 1432 1437 1446 1452 1455 1459 1481 2776 2818 2876 2899 2904 2909 2928 2980 2985 2996 3000 3025 3035 3119 3127 3136 3145 3157", "poses_and_their_eV_above_it_on_the_structures_mesh": [["Ti to 1 Ti; N to 1 Ti (×2)", 0.0], ["Ti to 1 N and 4 Ti; N to 1 Ti (×2)", 0.04]], "structure_Å": "Ti1 0.00 0.00 3.32; C2 0.41 3.17 3.43; H3 0.18 3.31 4.49; H4 0.22 4.12 2.90; H5 1.48 2.92 3.32; N6 -0.42 2.09 2.88; H7 -0.20 1.95 1.86; C8 -1.86 2.45 2.92; H9 -2.03 3.41 2.40; H10 -2.18 2.56 3.97; H11 -2.44 1.64 2.46; C12 2.13 -1.74 2.59; H13 3.03 -2.05 1.99; H14 1.26 -2.33 2.30; H15 2.39 -1.99 3.63; N16 1.87 -0.30 2.40; C17 3.02 0.45 2.93; H18 3.96 0.12 2.43; H19 2.91 1.52 2.74; H20 3.17 0.29 4.02; C21 -0.17 -1.56 5.10; H22 -0.15 -2.61 4.82; C23 -1.33 -0.74 5.17; H24 -2.34 -1.05 4.91; C25 -0.91 0.56 5.55; H26 -1.57 1.41 5.69; C27 0.49 0.54 5.77; H28 1.11 1.38 6.07; C29 0.95 -0.77 5.49; H30 1.98 -1.11 5.56; N31 -1.11 -0.63 2.16; Ti(s) -1.20 -0.59 0.26; Ti(s) 1.71 0.14 -0.01"}, "doubts": ["Some of these results are doubtful; see the notes after them."], "notes_on_the_results": {"doubts": ["In DFT 2 of its 4 starts didn't stay whole, and the lowest of those became Ti(N(CH3)2)CpN* + HN(CH3)2*, so this minimum may be a high and short-lived one, whose energy is no guide to how strongly the face binds it."]}, "run_times": ["a search for a fragment's poses with the learned potential PET-MAD (151 atoms): 1,380 s on 16 vCPUs (AMD EPYC).", "relaxations with a learned potential, and not DFT (151 atoms): 46 s on one shared H100.", "rev-vdW-DF2 relaxation of a slab, 5 runs (120 to 151 atoms): 53 to 3,802 s each on 16 vCPUs (AMD EPYC, Intel Xeon).", "rev-vdW-DF2 single point on a slab, with a search for lower electronic states, 4 runs (120 to 151 atoms): 42 to 712 s each on 16 vCPUs (AMD EPYC, Intel Xeon).", "r²SCAN+rVV10 single point on a slab, with a search for lower electronic states, 2 runs (120 to 151 atoms): 413 to 600 s each on 16 vCPUs (Intel Xeon).", "optB88-vdW single point on a slab, with a search for lower electronic states, 2 runs (120 to 151 atoms): 58 to 121 s each on 16 vCPUs (AMD EPYC, Intel Xeon).", "RPBE single point on a slab, with a search for lower electronic states, 2 runs (120 to 151 atoms): 42 to 52 s each on 16 vCPUs (AMD EPYC, Intel Xeon).", "rev-vdW-DF2 force constants of an adsorbate by finite differences in the DFT code, 6 runs (151 atoms): 819 to 2,930 s each on 16 vCPUs (AMD EPYC, Intel Xeon)."]}